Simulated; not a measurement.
{"formula": "Ca8Mg2Pd", "space_group": "C2/m", "property": "electric field gradients and quadrupole couplings", "method": {"name": "r²SCAN", "program": "our DFT code", "known_error": "In our tests on 74 crystals, 83 quadrupole couplings of various elements lay typically 10% from the measured ones, and within 25% four times in five, though small ones can be far off."}, "notes": ["The gradients are for atoms at rest. Vzz is the tensor's principal value of largest size. A coupling is the size of eQVzz/h, for the isotope's tabulated quadrupole moment Q (Stone, IAEA, INDC(NDS)-0833, 2021). A site's number counts its element's sites in the structure's order.", "The gradient at Pd is what is left of large parts that cancel. In our repeats of gradients over 0.3 × 10²¹ V/m² that passed our other checks, our DFT code's and VASP's sizes differed by over a quarter at 3 of 36 sites of Pd and 12 of 55 of Pt."], "caution": "Some of these results are doubtful; see the notes after them.", "values": {"sites": {"Ca1": {"Vzz_1e21_V_per_m2": -1.43, "asymmetry": 0.21, "isotope": "43Ca", "quadrupole_coupling_size_MHz": 1.41, "highest_NQR_line_MHz": 0.301}, "Ca2": {"Vzz_1e21_V_per_m2": -1.67, "asymmetry": 0.37, "isotope": "43Ca", "quadrupole_coupling_size_MHz": 1.64, "highest_NQR_line_MHz": 0.347}, "Ca3": {"Vzz_1e21_V_per_m2": 0.31, "asymmetry": 0.88, "isotope": "43Ca", "quadrupole_coupling_size_MHz": 0.308, "highest_NQR_line_MHz": 0.061}, "Ca4": {"Vzz_1e21_V_per_m2": 0.75, "asymmetry": 0.9, "isotope": "43Ca", "quadrupole_coupling_size_MHz": 0.743, "highest_NQR_line_MHz": 0.145}, "Mg": {"Vzz_1e21_V_per_m2": -0.5, "asymmetry": 0.44, "Vzz_axis": "along b", "isotope": "25Mg", "quadrupole_coupling_size_MHz": 2.42, "highest_NQR_line_MHz": 0.702}, "Pd": {"Vzz_1e21_V_per_m2": -9.32, "asymmetry": 0.15, "isotope": "105Pd", "quadrupole_coupling_size_MHz": 149, "highest_NQR_line_MHz": 44.4}}}, "structure": {"cell": {"a": 19.283, "b": 5.769, "c": 7.258, "beta": 110.02}, "sites": [["Ca", "4i", 0.0925, 0, 0.4121], ["Ca", "4i", 0.1412, 0, 0.9494], ["Ca", "4i", 0.2937, 0, 0.7189], ["Ca", "4i", 0.4845, 0, 0.2175], ["Mg", "4i", 0.319, 0, 0.2814], ["Pd", "2a", 0, 0, 0]], "relaxed_in": "r²SCAN", "starting_structure": "a calculated one from the Alexandria database"}, "ground_state": {"method": "r²SCAN", "program": "our DFT code", "energy_above_hull_meV_per_atom": 56, "magnetic_order": "none"}, "notes_on_the_results": {"notes": ["At Ca1, Ca2, Ca3, Ca4 and Pd, a coarser mesh of k-points may change the gradient by up to a quarter, or by 0.04 × 10²¹ V/m² where it is small.", "Where the asymmetry is near 1, Vzz's sign and axis say little."]}, "run_times": {"this_property": ["Our DFT code, r²SCAN single point with electric field gradients, 2 runs (11 atoms): 12 s (243 k-points) and 22 s (540 k-points) on 16 vCPUs (AMD EPYC)."]}}